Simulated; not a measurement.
{"formula": "BaThAs2", "space_group": "R-3m", "property": "orbital make-up of the electronic states", "method": {"name": "r²SCAN+rVV10, with Löwdin's projections of the states", "program": "our DFT code", "known_error": "In our tests on 61 crystals, our DFT code and VASP agreed within 0.05 eV on a centre and 1 point on a share nine times in ten, but another choice of orbitals often changes a share by 10 to 60% of itself, and typically moves a centre by 0.1 eV, or by 0.3 for an early metal's d and 0.7 for a metal's p."}, "notes": ["Our DFT code projects the states on free atoms' orbitals, made orthogonal by Löwdin's method, and our own script averages over energy, so counts and shares are approximate.", "A shell's centre is the mean energy of the middle 80% of its filled states, over all its element's atoms, and its marks are the means around their 10% and 90% points. Its count includes its share of the bonds, so a formally empty shell has one too.", "Energies are from the valence-band top, and states are counted down to −12 eV, or −17 for Ba 5p, Th 6d, As 4s and As 4p. A shell may have gaps between its marks, so its centre is a mean and needn't be a level. Weight in a distant band can pull a mark far out, and the centre too.", "The shares of the highest filled and the lowest empty state are means over any states that are degenerate with them. Those within 0.3 eV can differ, since a flatter band nearby can outweigh that state.", "In reality the 5f states of Th are much changed by spin–orbit coupling and by correlation, which are left out, so their figures are only a rough guide.", "The rest of the states lies in shells that aren't named, such as most elements' outer s, or in no orbital, as between the atoms. Most metals' empty p shells aren't projected on, so their neighbours' counts and shares take in part of that weight.", "The empty d shell of Ba is projected on for the shares, and not for the counts.", "The d shells of Ba and Th are wide enough to take in part of the neighbours' states, so their weight in the filled states can be too high.", "The f shell of Th is empty in the free atom, so its count is mixed in from other states, and its weight in the filled states depends much on the projection.", "r²SCAN puts the empty f levels of Th too low, so their share of the lowest empty states can be too high.", "These states are calculated without spin–orbit coupling, which would split Ba 5p, Th 5f and Th 6d.", "The remaining notes are on the crystal's structure and ground state.", "With spin–orbit coupling a gap in r²SCAN+rVV10 is usually too narrow, so it needn't be nearer the real one than the gap without."], "caution": "The crystal's structure or ground state is in some doubt; see the notes after the results.", "structure": {"cell": {"a": 4.411, "c": 22.535}, "sites": [["Ba", "3a", 0, 0, 0], ["Th", "3b", 0, 0, 0.5], ["As", "6c", 0, 0, 0.2379]], "relaxed_in": "r²SCAN+rVV10", "starting_structure": "a calculated one from the Open Quantum Materials Database"}, "values": {"filled_shells": {"Ba 5p": {"electrons_per_atom": 6.0, "centre_eV": -12.78, "lower_mark_eV": -13.1, "upper_mark_eV": -12.1}, "Th 6d": {"electrons_per_atom": 2.4, "centre_eV": null, "lower_mark_eV": null, "upper_mark_eV": -0.9}, "Th 5f": {"electrons_per_atom": 0.5, "centre_eV": -0.81, "lower_mark_eV": -3.8, "upper_mark_eV": -0.3}, "As 4s": {"electrons_per_atom": 1.6, "centre_eV": -9.25, "lower_mark_eV": -9.9, "upper_mark_eV": -8.6}, "As 4p": {"electrons_per_atom": 4.2, "centre_eV": -1.3, "lower_mark_eV": -2.5, "upper_mark_eV": -0.4}}, "shares_within_0.3_eV_of_the_valence_band_top_percent": {"As 4p": 71, "Th 5f": 16, "Ba 5d": 7, "Th 6d": 4, "the rest": 3}, "shares_within_0.3_eV_of_the_conduction_band_bottom_percent": {"Ba 5d": 44, "Th 6d": 42, "As 4p": 8, "Th 5f": 4, "the rest": 3}, "shares_of_the_highest_filled_state_percent": {"As 4p": 73, "Th 5f": 24, "the rest": 2}, "shares_of_the_lowest_empty_state_percent": {"Ba 5d": 49, "Th 6d": 46, "As 4p": 3, "the rest": 3}}, "ground_state": {"method": "r²SCAN+rVV10", "program": "our DFT code", "energy_above_hull_meV_per_atom": 0, "magnetic_order": "none"}, "notes_on_the_results": {"notes": ["Part of Th 6d lies far down, among the s bands, which pull its lower mark down to −8.9 eV, and can pull its centre too, which comes out at −2.33 eV, so neither is given as a value.", "The highest energy at which Ba 5p holds most of the states is −12.55 eV, and the next band begins 2.35 eV above that.", "The remaining notes are on the crystal's structure and ground state.", "At its size, the gap in r²SCAN+rVV10 is typically 20 to 40% too narrow, by our tests, and can be under half the real one."]}, "run_times": {"this_property": ["Our DFT code, r²SCAN+rVV10 single point with density of states, 2 runs (4 atoms, 8×8×8 k-mesh, 15×15×15 k-mesh for the density of states): 9 to 10 s each on 16 vCPUs (AMD EPYC).", "Of these, the runs added for the analysis of the shells (methods run: r²SCAN+rVV10) used 2.7 vCPU-minutes.", "Of these, the runs added for the analysis of the band edges (methods run: r²SCAN+rVV10) used 2.4 vCPU-minutes.", "A calculation may also rest on runs that weren't added for it."]}}